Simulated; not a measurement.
{"material": "amorphous Ga₀.₈Y₀.₂O₁.₅ on 4H-SiC", "family": "amorphous insulators on GaN and silicon carbide", "design": {"channel": "4H-SiC", "host": "Ga", "guest": "Y", "share": 0.2, "nitrogen": 0}, "what": "one periodic stack of amorphous Ga₀.₈Y₀.₂O₁.₅ and 4H-SiC(0001), with two interfaces", "formula": "Ga35Y9C120H24O78Si120", "method": "Quenched from the melt with the learned potential PET-MAD, and partly relaxed in r²SCAN with the channel's inner planes held. The barriers use this stack's line-up, HSE06 edges for the channel, and dielectric-dependent PBE0 edges for the vibrating glass. The channel is two mirrored halves, whose backs are capped with hydrogen and face each other across a gap.", "check_against_measurements": {"summary": "Barriers for holes were compared with 18 photoemission values from three groups, mostly of simple oxides on GaN. A change of insulator within one group's values was 0.63 eV off, against 1.03 eV for predicting no change, but among the metal oxides alone it was hardly better than predicting no change. Barriers for electrons failed the same check (1.6 eV off, no better than no change), and oxynitrides, the interface's own dipole and the other properties are unchecked.", "properties": {"barrier for holes": {"bar": "missed, with an error in a change of 0.63 eV, where 0.5 was allowed and predicting no change gives 1.03", "least_change_taken_as_resolved": "0.65 eV"}}, "failed": {"barrier for electrons": "an error in a change of 1.63 eV, against a bar of 0.50 and 1.60 for predicting no change"}}, "known_limit": "Against 12 measured cases on GaN and SiC, ten of this method's conduction edges were within about 0.8 eV, as often high as low. MgO's was about 3 eV too low, and that of an oxide of Al and Ti 1.5 eV too high. So a change in the barrier for electrons between insulators was no better than predicting none.", "caveats": ["By our own rule, a cell is partly crystallised if its cations' strongest Bragg peak is over half a perfect crystal's. Glassy ones have 0.15 to 0.4 of it, and some lie between.", "The hybrid's gaps of these glasses can miss those of real films by about 2 eV either way. Silica's is 9.9 eV against a measured 8.9 (Afanas'ev and Stesmans, 2000), and MgO's barriers on GaN are 2.3 eV for holes and 0.1 for electrons, against a measured 1.2 and 2.8 (Supardan and colleagues, 2019)."], "quench_ps": 13.8, "partly_crystallised": false, "strongest_bragg_peak_of_the_cations": 0.326, "barriers_ev": {"electrons": -0.675, "holes": 2.444}, "r2scan_gap_at_one_k_point_ev": 2.005, "largest_force_left_ev_angstrom": 0.045, "structure_from_learned_potential": {"lattice_angstrom": [[9.228, 5.328, 0.0], [-9.228, 5.328, 0.0], [0.0, 0.0, 45.297]], "sites_fractional": [["Si", 0.9962, 0.4995, 0.6065], ["Si", 0.1661, 0.8328, 0.6044], ["Si", 0.0009, 0.0003, 0.6047], ["Si", 0.1648, 0.3328, 0.6055], ["Si", 0.3364, 0.6704, 0.6068], ["Si", 0.3326, 0.1689, 0.6044], ["Si", 0.4984, 0.4993, 0.6039], ["Si", 0.6671, 0.835, 0.6049], ["Si", 0.4996, 0.9995, 0.6052], ["Si", 0.6634, 0.3324, 0.604], ["Si", 0.8331, 0.6669, 0.6046], ["Si", 0.8343, 0.1689, 0.6058], ["C", 0.1666, 0.6643, 0.592], ["C", 0.3342, 0.0018, 0.5913], ["C", 0.1666, 0.1684, 0.5906], ["C", 0.3321, 0.5011, 0.5921], ["C", 0.4998, 0.8343, 0.5912], ["C", 0.4994, 0.3344, 0.5904], ["C", 0.6658, 0.667, 0.591], ["C", 0.8332, 0.0018, 0.5915], ["C", 0.6665, 0.1668, 0.5914], ["C", 0.8314, 0.4994, 0.5912], ["C", 0.9988, 0.8324, 0.5907], ["C", 0.9997, 0.3346, 0.5918], ["Si", 0.1667, 0.6657, 0.5501], ["Si", 0.3335, 0.0003, 0.5496], ["Si", 0.1665, 0.1671, 0.5494], ["Si", 0.3327, 0.5003, 0.5498], ["Si", 0.4996, 0.8333, 0.5496], ["Si", 0.4999, 0.3336, 0.549], ["Si", 0.6666, 0.6668, 0.5494], ["Si", 0.8332, 0.0005, 0.5498], ["Si", 0.6667, 0.1665, 0.5495], ["Si", 0.8333, 0.5, 0.5495], ["Si", 0.9996, 0.833, 0.5494], ["Si", 1.0, 0.3336, 0.5499], ["C", 0.1667, 0.5, 0.5356], ["C", 0.3333, 0.8333, 0.5356], ["C", 0.1667, 1.0, 0.5356], ["C", 0.3333, 0.3333, 0.5356], ["C", 0.5, 0.6667, 0.5356], ["C", 0.5, 0.1667, 0.5356], ["C", 0.6667, 0.5, 0.5356], ["C", 0.8333, 0.8333, 0.5356], ["C", 0.6667, 1.0, 0.5356], ["C", 0.8333, 0.3333, 0.5356], ["C", 0.0, 0.6667, 0.5356], ["C", 0.0, 0.1667, 0.5356], ["Si", 0.1667, 0.5, 0.4938], ["Si", 0.3333, 0.8333, 0.4938], ["Si", 0.1667, 1.0, 0.4938], ["Si", 0.3333, 0.3333, 0.4938], ["Si", 0.5, 0.6667, 0.4938], ["Si", 0.5, 0.1667, 0.4938], ["Si", 0.6667, 0.5, 0.4938], ["Si", 0.8333, 0.8333, 0.4938], ["Si", 0.6667, 1.0, 0.4938], ["Si", 0.8333, 0.3333, 0.4938], ["Si", 0.0, 0.6667, 0.4938], ["Si", 0.0, 0.1667, 0.4938], ["C", 0.1667, 0.6667, 0.4799], ["C", 0.3333, 0.0, 0.4799], ["C", 0.1667, 0.1667, 0.4799], ["C", 0.3333, 0.5, 0.4799], ["C", 0.5, 0.8333, 0.4799], ["C", 0.5, 0.3333, 0.4799], ["C", 0.6667, 0.6667, 0.4799], ["C", 0.8333, 0.0, 0.4799], ["C", 0.6667, 0.1667, 0.4799], ["C", 0.8333, 0.5, 0.4799], ["C", 0.0, 0.8333, 0.4799], ["C", 0.0, 0.3333, 0.4799], ["Si", 0.1667, 0.6667, 0.4382], ["Si", 0.3333, 0.0, 0.4382], ["Si", 0.1667, 0.1667, 0.4382], ["Si", 0.3333, 0.5, 0.4382], ["Si", 0.5, 0.8333, 0.4382], ["Si", 0.5, 0.3333, 0.4382], ["Si", 0.6667, 0.6667, 0.4382], ["Si", 0.8333, 0.0, 0.4382], ["Si", 0.6667, 0.1667, 0.4382], ["Si", 0.8333, 0.5, 0.4382], ["Si", 0.0, 0.8333, 0.4382], ["Si", 0.0, 0.3333, 0.4382], ["C", 1.0, 0.5, 0.4245], ["C", 0.1667, 0.8333, 0.4245], ["C", 0.0, 0.0, 0.4245], ["C", 0.1667, 0.3333, 0.4245], ["C", 0.3333, 0.6667, 0.4245], ["C", 0.3333, 0.1667, 0.4245], ["C", 0.5, 0.5, 0.4245], ["C", 0.6667, 0.8333, 0.4245], ["C", 0.5, 1.0, 0.4245], ["C", 0.6667, 0.3333, 0.4245], ["C", 0.8333, 0.6667, 0.4245], ["C", 0.8333, 0.1667, 0.4245], ["Si", 1.0, 0.5, 0.3827], ["Si", 0.1667, 0.8333, 0.3827], ["Si", 0.0, 0.0, 0.3827], ["Si", 0.1667, 0.3333, 0.3827], ["Si", 0.3333, 0.6667, 0.3827], ["Si", 0.3333, 0.1667, 0.3827], ["Si", 0.5, 0.5, 0.3827], ["Si", 0.6667, 0.8333, 0.3827], ["Si", 0.5, 1.0, 0.3827], ["Si", 0.6667, 0.3333, 0.3827], ["Si", 0.8333, 0.6667, 0.3827], ["Si", 0.8333, 0.1667, 0.3827], ["C", 0.1667, 0.6667, 0.3687], ["C", 0.3333, 0.0, 0.3687], ["C", 0.1667, 0.1667, 0.3687], ["C", 0.3333, 0.5, 0.3687], ["C", 0.5, 0.8333, 0.3687], ["C", 0.5, 0.3333, 0.3687], ["C", 0.6667, 0.6667, 0.3687], ["C", 0.8333, 0.0, 0.3687], ["C", 0.6667, 0.1667, 0.3687], ["C", 0.8333, 0.5, 0.3687], ["C", 0.0, 0.8333, 0.3687], ["C", 0.0, 0.3333, 0.3687], ["H", 0.1667, 0.6667, 0.3451], ["H", 0.3333, 0.0, 0.3451], ["H", 0.1667, 0.1667, 0.3451], ["H", 0.3333, 0.5, 0.3451], ["H", 0.5, 0.8333, 0.3451], ["H", 0.5, 0.3333, 0.3451], ["H", 0.6667, 0.6667, 0.3451], ["H", 0.8333, 0.0, 0.3451], ["H", 0.6667, 0.1667, 0.3451], ["H", 0.8333, 0.5, 0.3451], ["H", 0.0, 0.8333, 0.3451], ["H", 0.0, 0.3333, 0.3451], ["Si", 0.0001, 0.5026, 0.0015], ["Si", 0.1683, 0.8399, 0.9989], ["Si", 0.9988, 0.0043, 0.9968], ["Si", 0.1667, 0.3367, 1.0], ["Si", 0.3344, 0.6699, 0.9991], ["Si", 0.3339, 0.1699, 0.0005], ["Si", 0.5005, 0.5046, 0.0017], ["Si", 0.6667, 0.8381, 0.0003], ["Si", 0.4983, 0.9979, 0.0], ["Si", 0.6649, 0.331, 0.9995], ["Si", 0.836, 0.668, 0.9988], ["Si", 0.834, 0.172, 0.0007], ["C", 0.1677, 0.6719, 0.0133], ["C", 0.3341, 0.0031, 0.0135], ["C", 0.1661, 0.1679, 0.013], ["C", 0.3332, 0.5033, 0.0139], ["C", 0.499, 0.8343, 0.0144], ["C", 0.5006, 0.3355, 0.0139], ["C", 0.6699, 0.6706, 0.0137], ["C", 0.8352, 0.0047, 0.0131], ["C", 0.6644, 0.1661, 0.0137], ["C", 0.8306, 0.4996, 0.0135], ["C", 0.0003, 0.8373, 0.0124], ["C", 0.0006, 0.3361, 0.0148], ["Si", 0.1672, 0.668, 0.0552], ["Si", 0.3332, 0.0002, 0.0554], ["Si", 0.166, 0.1663, 0.0551], ["Si", 0.3331, 0.5008, 0.0555], ["Si", 0.4997, 0.8334, 0.0557], ["Si", 0.5001, 0.3335, 0.0557], ["Si", 0.6677, 0.6676, 0.0555], ["Si", 0.8343, 0.0009, 0.0551], ["Si", 0.6662, 0.1664, 0.0556], ["Si", 0.8324, 0.4999, 0.0554], ["Si", 1.0, 0.8343, 0.0547], ["Si", 0.0002, 0.3336, 0.0559], ["C", 0.1667, 0.5, 0.0694], ["C", 0.3333, 0.8333, 0.0694], ["C", 0.1667, 1.0, 0.0694], ["C", 0.3333, 0.3333, 0.0694], ["C", 0.5, 0.6667, 0.0694], ["C", 0.5, 0.1667, 0.0694], ["C", 0.6667, 0.5, 0.0694], ["C", 0.8333, 0.8333, 0.0694], ["C", 0.6667, 1.0, 0.0694], ["C", 0.8333, 0.3333, 0.0694], ["C", 0.0, 0.6667, 0.0694], ["C", 0.0, 0.1667, 0.0694], ["Si", 0.1667, 0.5, 0.1112], ["Si", 0.3333, 0.8333, 0.1112], ["Si", 0.1667, 1.0, 0.1112], ["Si", 0.3333, 0.3333, 0.1112], ["Si", 0.5, 0.6667, 0.1112], ["Si", 0.5, 0.1667, 0.1112], ["Si", 0.6667, 0.5, 0.1112], ["Si", 0.8333, 0.8333, 0.1112], ["Si", 0.6667, 1.0, 0.1112], ["Si", 0.8333, 0.3333, 0.1112], ["Si", 0.0, 0.6667, 0.1112], ["Si", 0.0, 0.1667, 0.1112], ["C", 0.1667, 0.6667, 0.1251], ["C", 0.3333, 0.0, 0.1251], ["C", 0.1667, 0.1667, 0.1251], ["C", 0.3333, 0.5, 0.1251], ["C", 0.5, 0.8333, 0.1251], ["C", 0.5, 0.3333, 0.1251], ["C", 0.6667, 0.6667, 0.1251], ["C", 0.8333, 0.0, 0.1251], ["C", 0.6667, 0.1667, 0.1251], ["C", 0.8333, 0.5, 0.1251], ["C", 0.0, 0.8333, 0.1251], ["C", 0.0, 0.3333, 0.1251], ["Si", 0.1667, 0.6667, 0.1668], ["Si", 0.3333, 0.0, 0.1668], ["Si", 0.1667, 0.1667, 0.1668], ["Si", 0.3333, 0.5, 0.1668], ["Si", 0.5, 0.8333, 0.1668], ["Si", 0.5, 0.3333, 0.1668], ["Si", 0.6667, 0.6667, 0.1668], ["Si", 0.8333, 0.0, 0.1668], ["Si", 0.6667, 0.1667, 0.1668], ["Si", 0.8333, 0.5, 0.1668], ["Si", 0.0, 0.8333, 0.1668], ["Si", 0.0, 0.3333, 0.1668], ["C", 1.0, 0.5, 0.1805], ["C", 0.1667, 0.8333, 0.1805], ["C", 0.0, 0.0, 0.1805], ["C", 0.1667, 0.3333, 0.1805], ["C", 0.3333, 0.6667, 0.1805], ["C", 0.3333, 0.1667, 0.1805], ["C", 0.5, 0.5, 0.1805], ["C", 0.6667, 0.8333, 0.1805], ["C", 0.5, 1.0, 0.1805], ["C", 0.6667, 0.3333, 0.1805], ["C", 0.8333, 0.6667, 0.1805], ["C", 0.8333, 0.1667, 0.1805], ["Si", 1.0, 0.5, 0.2223], ["Si", 0.1667, 0.8333, 0.2223], ["Si", 0.0, 0.0, 0.2223], ["Si", 0.1667, 0.3333, 0.2223], ["Si", 0.3333, 0.6667, 0.2223], ["Si", 0.3333, 0.1667, 0.2223], ["Si", 0.5, 0.5, 0.2223], ["Si", 0.6667, 0.8333, 0.2223], ["Si", 0.5, 1.0, 0.2223], ["Si", 0.6667, 0.3333, 0.2223], ["Si", 0.8333, 0.6667, 0.2223], ["Si", 0.8333, 0.1667, 0.2223], ["C", 0.1667, 0.6667, 0.2363], ["C", 0.3333, 0.0, 0.2363], ["C", 0.1667, 0.1667, 0.2363], ["C", 0.3333, 0.5, 0.2363], ["C", 0.5, 0.8333, 0.2363], ["C", 0.5, 0.3333, 0.2363], ["C", 0.6667, 0.6667, 0.2363], ["C", 0.8333, 0.0, 0.2363], ["C", 0.6667, 0.1667, 0.2363], ["C", 0.8333, 0.5, 0.2363], ["C", 0.0, 0.8333, 0.2363], ["C", 0.0, 0.3333, 0.2363], ["H", 0.1667, 0.6667, 0.2599], ["H", 0.3333, 0.0, 0.2599], ["H", 0.1667, 0.1667, 0.2599], ["H", 0.3333, 0.5, 0.2599], ["H", 0.5, 0.8333, 0.2599], ["H", 0.5, 0.3333, 0.2599], ["H", 0.6667, 0.6667, 0.2599], ["H", 0.8333, 0.0, 0.2599], ["H", 0.6667, 0.1667, 0.2599], ["H", 0.8333, 0.5, 0.2599], ["H", 0.0, 0.8333, 0.2599], ["H", 0.0, 0.3333, 0.2599], ["O", 0.1719, 0.8288, 0.6391], ["Y", 0.3195, 0.5051, 0.6773], ["O", 0.0421, 0.8784, 0.9134], ["O", 0.0627, 0.9848, 0.8022], ["O", 0.8356, 0.1923, 0.9645], ["O", 0.9191, 0.3741, 0.8555], ["Ga", 0.9707, 0.3, 0.7676], ["O", 0.7935, 0.8539, 0.9006], ["O", 0.6237, 0.7248, 0.7697], ["O", 0.0021, 0.0091, 0.9606], ["Ga", 0.7314, 0.2127, 0.8567], ["O", 0.3229, 0.1682, 0.8479], ["Ga", 0.9909, 0.5788, 0.8474], ["O", 0.0023, 0.4817, 0.7625], ["O", 0.5594, 0.9292, 0.7487], ["Ga", 0.1617, 0.8333, 0.6777], ["Ga", 0.4829, 0.8476, 0.672], ["O", 0.6638, 0.8252, 0.641], ["Ga", 0.4014, 0.8226, 0.937], ["Ga", 0.5868, 0.3684, 0.7623], ["Ga", 0.6503, 0.8745, 0.8777], ["O", 0.8256, 0.1562, 0.7447], ["O", 0.3269, 0.4791, 0.8002], ["O", 0.5126, 0.0005, 0.6417], ["O", 0.0278, 0.0389, 0.8667], ["O", 0.9743, 0.488, 0.6423], ["O", 0.1606, 0.3289, 0.6423], ["O", 0.0041, 0.2706, 0.8067], ["O", 0.7635, 0.5387, 0.7557], ["Ga", 0.1529, 0.9521, 0.7698], ["O", 0.2518, 0.7598, 0.9095], ["O", 0.1777, 0.8544, 0.9622], ["O", 0.6462, 0.3201, 0.641], ["O", 0.3308, 0.3052, 0.6883], ["Y", 0.53, 0.0277, 0.7946], ["O", 0.3136, 0.0076, 0.795], ["Ga", 0.9783, 0.0328, 0.919], ["Ga", 0.1677, 0.4196, 0.8239], ["Ga", 0.4561, 0.737, 0.7639], ["O", 0.6756, 0.5205, 0.6855], ["O", 0.3448, 0.1784, 0.9633], ["O", 0.8109, 0.3265, 0.6875], ["Ga", 0.0111, 0.3429, 0.9459], ["O", 0.5112, 0.1995, 0.6942], ["Ga", 0.661, 0.667, 0.6596], ["O", 0.8203, 0.6569, 0.641], ["O", 0.5202, 0.7232, 0.8525], ["O", 0.5632, 0.9044, 0.9113], ["Ga", 0.0207, 0.337, 0.8846], ["Ga", 0.5032, 0.3465, 0.9469], ["O", 0.6172, 0.2094, 0.8269], ["Ga", 0.9336, 0.599, 0.7771], ["Y", 0.6816, 0.6509, 0.7279], ["Ga", 0.3035, 0.9096, 0.8827], ["O", 0.9967, 0.4987, 0.9656], ["O", 0.8951, 0.6114, 0.8823], ["Ga", 0.9447, 0.8311, 0.8736], ["O", 0.3105, 0.8038, 0.6944], ["Ga", 0.3323, 0.1493, 0.7098], ["O", 0.5785, 0.1945, 0.7557], ["O", 0.1798, 0.009, 0.6875], ["Ga", 0.9718, 0.3061, 0.6729], ["Y", 0.6233, 0.6299, 0.8205], ["O", 0.2054, 0.0956, 0.7416], ["Ga", 0.8556, 0.5209, 0.6706], ["Ga", 0.6619, 0.1694, 0.664], ["Ga", 0.3683, 0.7432, 0.8367], ["Y", 0.685, 0.694, 0.9375], ["Ga", 0.0342, 0.1093, 0.7272], ["O", 0.5942, 0.4689, 0.9158], ["O", 0.5348, 0.3984, 0.7987], ["O", 0.4952, 0.9891, 0.9634], ["Y", 0.1377, 0.6252, 0.7247], ["O", 0.8419, 0.6641, 0.9623], ["O", 0.5002, 0.4967, 0.6413], ["O", 0.5059, 0.5032, 0.9654], ["O", 0.0805, 0.7644, 0.7583], ["Y", 0.6609, 0.1312, 0.9303], ["O", 0.8779, 0.9259, 0.7382], ["Ga", 0.2028, 0.988, 0.8279], ["O", 0.3578, 0.6794, 0.6432], ["O", 0.5488, 0.6954, 0.6905], ["O", 0.1216, 0.2846, 0.7501], ["O", 0.399, 0.7863, 0.7973], ["O", 0.1587, 0.3389, 0.9644], ["O", 0.9975, 0.6712, 0.6937], ["O", 0.8306, 0.1807, 0.6423], ["O", 0.1159, 0.4628, 0.6935], ["O", 0.6468, 0.3123, 0.9626], ["O", 0.1278, 0.8444, 0.857], ["O", 0.3372, 0.1891, 0.6403], ["Y", 0.0323, 0.6618, 0.9299], ["O", 0.8114, 0.8002, 0.8425], ["Ga", 0.312, 0.4226, 0.7603], ["O", 0.3373, 0.6746, 0.9632], ["Ga", 0.6455, 0.1186, 0.7263], ["O", 0.3799, 0.0512, 0.9116], ["O", 0.5989, 0.4611, 0.8543], ["O", 0.4113, 0.9225, 0.8504], ["O", 0.0107, 0.0054, 0.6399], ["O", 0.7278, 0.9944, 0.798], ["Ga", 0.2075, 0.1943, 0.8753], ["Ga", 0.504, 0.3364, 0.6665], ["Ga", 0.506, 0.2949, 0.832], ["O", 0.6631, 0.8395, 0.9648], ["O", 0.024, 0.1677, 0.6896], ["O", 0.7543, 0.0551, 0.8598], ["O", 0.6842, 0.2729, 0.8917], ["O", 0.9298, 0.1829, 0.9127], ["O", 0.1748, 0.5909, 0.8392], ["Ga", 0.7, 0.453, 0.8858], ["O", 0.3251, 0.5899, 0.741], ["O", 0.6306, 0.0227, 0.6914], ["Y", 0.9081, 0.0356, 0.8256], ["O", 0.1704, 0.3406, 0.8622], ["Ga", 0.2228, 0.0225, 0.935], ["Ga", 0.747, 0.9538, 0.7597], ["Ga", 0.1537, 0.1453, 0.6627], ["O", 0.1911, 0.1687, 0.9151], ["O", 0.8971, 0.5967, 0.8159], ["O", 0.4717, 0.4276, 0.7418], ["O", 0.0428, 0.4631, 0.9134]]}, "structure_after_r2scan": {"lattice_angstrom": [[9.228, 5.328, 0.0], [-9.228, 5.328, 0.0], [0.0, 0.0, 45.297]], "sites_fractional": [["Si", 0.9966, 0.4994, 0.6063], ["Si", 0.1664, 0.8339, 0.6058], ["Si", 0.0017, 0.0003, 0.6049], ["Si", 0.1643, 0.3329, 0.6056], ["Si", 0.3375, 0.6725, 0.6075], ["Si", 0.3328, 0.1686, 0.6043], ["Si", 0.4992, 0.4988, 0.6043], ["Si", 0.6686, 0.8331, 0.6055], ["Si", 0.5001, 0.0018, 0.6039], ["Si", 0.6643, 0.3311, 0.604], ["Si", 0.8331, 0.6661, 0.6046], ["Si", 0.8338, 0.1668, 0.6054], ["C", 0.1674, 0.6661, 0.5928], ["C", 0.3328, 0.0009, 0.5913], ["C", 0.167, 0.1689, 0.5907], ["C", 0.3328, 0.5021, 0.5929], ["C", 0.5012, 0.8349, 0.5917], ["C", 0.5001, 0.3339, 0.5906], ["C", 0.6659, 0.6655, 0.5909], ["C", 0.8337, 0.0006, 0.5916], ["C", 0.6674, 0.1668, 0.5909], ["C", 0.8318, 0.4989, 0.5912], ["C", 0.9996, 0.8321, 0.5912], ["C", 0.9996, 0.3342, 0.5918], ["Si", 0.167, 0.6662, 0.5503], ["Si", 0.3328, 0.9999, 0.5495], ["Si", 0.1666, 0.1671, 0.5494], ["Si", 0.3329, 0.5007, 0.5501], ["Si", 0.4999, 0.8332, 0.5498], ["Si", 0.5001, 0.3336, 0.5491], ["Si", 0.6666, 0.6664, 0.5494], ["Si", 0.8333, 0.0001, 0.5498], ["Si", 0.667, 0.1666, 0.5493], ["Si", 0.8331, 0.4998, 0.5495], ["Si", 1.0, 0.8329, 0.5496], ["Si", 1.0, 0.3334, 0.5499], ["C", 0.1667, 0.5, 0.5356], ["C", 0.3333, 0.8333, 0.5356], ["C", 0.1667, 1.0, 0.5356], ["C", 0.3333, 0.3333, 0.5356], ["C", 0.5, 0.6667, 0.5356], ["C", 0.5, 0.1667, 0.5356], ["C", 0.6667, 0.5, 0.5356], ["C", 0.8333, 0.8333, 0.5356], ["C", 0.6667, 1.0, 0.5356], ["C", 0.8333, 0.3333, 0.5356], ["C", 0.0, 0.6667, 0.5356], ["C", 0.0, 0.1667, 0.5356], ["Si", 0.1667, 0.5, 0.4938], ["Si", 0.3333, 0.8333, 0.4938], ["Si", 0.1667, 1.0, 0.4938], ["Si", 0.3333, 0.3333, 0.4938], ["Si", 0.5, 0.6667, 0.4938], ["Si", 0.5, 0.1667, 0.4938], ["Si", 0.6667, 0.5, 0.4938], ["Si", 0.8333, 0.8333, 0.4938], ["Si", 0.6667, 1.0, 0.4938], ["Si", 0.8333, 0.3333, 0.4938], ["Si", 0.0, 0.6667, 0.4938], ["Si", 0.0, 0.1667, 0.4938], ["C", 0.1667, 0.6667, 0.4799], ["C", 0.3333, 0.0, 0.4799], ["C", 0.1667, 0.1667, 0.4799], ["C", 0.3333, 0.5, 0.4799], ["C", 0.5, 0.8333, 0.4799], ["C", 0.5, 0.3333, 0.4799], ["C", 0.6667, 0.6667, 0.4799], ["C", 0.8333, 0.0, 0.4799], ["C", 0.6667, 0.1667, 0.4799], ["C", 0.8333, 0.5, 0.4799], ["C", 0.0, 0.8333, 0.4799], ["C", 0.0, 0.3333, 0.4799], ["Si", 0.1667, 0.6667, 0.4382], ["Si", 0.3333, 0.0, 0.4382], ["Si", 0.1667, 0.1667, 0.4382], ["Si", 0.3333, 0.5, 0.4382], ["Si", 0.5, 0.8333, 0.4382], ["Si", 0.5, 0.3333, 0.4382], ["Si", 0.6667, 0.6667, 0.4382], ["Si", 0.8333, 0.0, 0.4382], ["Si", 0.6667, 0.1667, 0.4382], ["Si", 0.8333, 0.5, 0.4382], ["Si", 0.0, 0.8333, 0.4382], ["Si", 0.0, 0.3333, 0.4382], ["C", 1.0, 0.5, 0.4245], ["C", 0.1667, 0.8333, 0.4245], ["C", 0.0, 0.0, 0.4245], ["C", 0.1667, 0.3333, 0.4245], ["C", 0.3333, 0.6667, 0.4245], ["C", 0.3333, 0.1667, 0.4245], ["C", 0.5, 0.5, 0.4245], ["C", 0.6667, 0.8333, 0.4245], ["C", 0.5, 1.0, 0.4245], ["C", 0.6667, 0.3333, 0.4245], ["C", 0.8333, 0.6667, 0.4245], ["C", 0.8333, 0.1667, 0.4245], ["Si", 1.0, 0.5, 0.3827], ["Si", 0.1667, 0.8333, 0.3827], ["Si", 0.0, 0.0, 0.3827], ["Si", 0.1667, 0.3333, 0.3827], ["Si", 0.3333, 0.6667, 0.3827], ["Si", 0.3333, 0.1667, 0.3827], ["Si", 0.5, 0.5, 0.3827], ["Si", 0.6667, 0.8333, 0.3827], ["Si", 0.5, 1.0, 0.3827], ["Si", 0.6667, 0.3333, 0.3827], ["Si", 0.8333, 0.6667, 0.3827], ["Si", 0.8333, 0.1667, 0.3827], ["C", 0.1667, 0.6667, 0.3687], ["C", 0.3333, 0.0, 0.3687], ["C", 0.1667, 0.1667, 0.3687], ["C", 0.3333, 0.5, 0.3687], ["C", 0.5, 0.8333, 0.3687], ["C", 0.5, 0.3333, 0.3687], ["C", 0.6667, 0.6667, 0.3687], ["C", 0.8333, 0.0, 0.3687], ["C", 0.6667, 0.1667, 0.3687], ["C", 0.8333, 0.5, 0.3687], ["C", 0.0, 0.8333, 0.3687], ["C", 0.0, 0.3333, 0.3687], ["H", 0.1667, 0.6667, 0.3451], ["H", 0.3333, 0.0, 0.3451], ["H", 0.1667, 0.1667, 0.3451], ["H", 0.3333, 0.5, 0.3451], ["H", 0.5, 0.8333, 0.3451], ["H", 0.5, 0.3333, 0.3451], ["H", 0.6667, 0.6667, 0.3451], ["H", 0.8333, 0.0, 0.3451], ["H", 0.6667, 0.1667, 0.3451], ["H", 0.8333, 0.5, 0.3451], ["H", 0.0, 0.8333, 0.3451], ["H", 0.0, 0.3333, 0.3451], ["Si", 0.9997, 0.4991, 0.0014], ["Si", 0.1676, 0.8365, 0.9988], ["Si", 0.9976, 0.9998, 0.9977], ["Si", 0.1668, 0.333, 1.0], ["Si", 0.334, 0.6662, 0.9994], ["Si", 0.3326, 0.1659, 0.9999], ["Si", 0.4999, 0.501, 0.0014], ["Si", 0.666, 0.8339, 0.0001], ["Si", 0.4982, 0.9951, 0.9997], ["Si", 0.6653, 0.3279, 0.9996], ["Si", 0.8355, 0.6646, 0.9991], ["Si", 0.8344, 0.169, 0.0011], ["C", 0.1671, 0.6688, 0.0132], ["C", 0.3341, 0.0005, 0.0131], ["C", 0.1659, 0.1647, 0.0129], ["C", 0.333, 0.4999, 0.0139], ["C", 0.4991, 0.8318, 0.0142], ["C", 0.4998, 0.332, 0.0135], ["C", 0.669, 0.6672, 0.0136], ["C", 0.834, 0.0011, 0.0132], ["C", 0.6645, 0.1631, 0.0137], ["C", 0.8308, 0.4967, 0.0135], ["C", 1.0, 0.834, 0.0126], ["C", 0.001, 0.3336, 0.0149], ["Si", 0.167, 0.6675, 0.0552], ["Si", 0.3332, 0.9998, 0.0553], ["Si", 0.1662, 0.1658, 0.0551], ["Si", 0.333, 0.5002, 0.0555], ["Si", 0.4997, 0.833, 0.0556], ["Si", 0.4999, 0.3328, 0.0555], ["Si", 0.6674, 0.667, 0.0554], ["Si", 0.8338, 0.0001, 0.0552], ["Si", 0.666, 0.1657, 0.0556], ["Si", 0.8324, 0.4993, 0.0554], ["Si", 0.9999, 0.8336, 0.0549], ["Si", 0.0003, 0.3333, 0.056], ["C", 0.1667, 0.5, 0.0694], ["C", 0.3333, 0.8333, 0.0694], ["C", 0.1667, 1.0, 0.0694], ["C", 0.3333, 0.3333, 0.0694], ["C", 0.5, 0.6667, 0.0694], ["C", 0.5, 0.1667, 0.0694], ["C", 0.6667, 0.5, 0.0694], ["C", 0.8333, 0.8333, 0.0694], ["C", 0.6667, 1.0, 0.0694], ["C", 0.8333, 0.3333, 0.0694], ["C", 0.0, 0.6667, 0.0694], ["C", 0.0, 0.1667, 0.0694], ["Si", 0.1667, 0.5, 0.1112], ["Si", 0.3333, 0.8333, 0.1112], ["Si", 0.1667, 1.0, 0.1112], ["Si", 0.3333, 0.3333, 0.1112], ["Si", 0.5, 0.6667, 0.1112], ["Si", 0.5, 0.1667, 0.1112], ["Si", 0.6667, 0.5, 0.1112], ["Si", 0.8333, 0.8333, 0.1112], ["Si", 0.6667, 1.0, 0.1112], ["Si", 0.8333, 0.3333, 0.1112], ["Si", 0.0, 0.6667, 0.1112], ["Si", 0.0, 0.1667, 0.1112], ["C", 0.1667, 0.6667, 0.1251], ["C", 0.3333, 0.0, 0.1251], ["C", 0.1667, 0.1667, 0.1251], ["C", 0.3333, 0.5, 0.1251], ["C", 0.5, 0.8333, 0.1251], ["C", 0.5, 0.3333, 0.1251], ["C", 0.6667, 0.6667, 0.1251], ["C", 0.8333, 0.0, 0.1251], ["C", 0.6667, 0.1667, 0.1251], ["C", 0.8333, 0.5, 0.1251], ["C", 0.0, 0.8333, 0.1251], ["C", 0.0, 0.3333, 0.1251], ["Si", 0.1667, 0.6667, 0.1668], ["Si", 0.3333, 0.0, 0.1668], ["Si", 0.1667, 0.1667, 0.1668], ["Si", 0.3333, 0.5, 0.1668], ["Si", 0.5, 0.8333, 0.1668], ["Si", 0.5, 0.3333, 0.1668], ["Si", 0.6667, 0.6667, 0.1668], ["Si", 0.8333, 0.0, 0.1668], ["Si", 0.6667, 0.1667, 0.1668], ["Si", 0.8333, 0.5, 0.1668], ["Si", 0.0, 0.8333, 0.1668], ["Si", 0.0, 0.3333, 0.1668], ["C", 1.0, 0.5, 0.1805], ["C", 0.1667, 0.8333, 0.1805], ["C", 0.0, 0.0, 0.1805], ["C", 0.1667, 0.3333, 0.1805], ["C", 0.3333, 0.6667, 0.1805], ["C", 0.3333, 0.1667, 0.1805], ["C", 0.5, 0.5, 0.1805], ["C", 0.6667, 0.8333, 0.1805], ["C", 0.5, 1.0, 0.1805], ["C", 0.6667, 0.3333, 0.1805], ["C", 0.8333, 0.6667, 0.1805], ["C", 0.8333, 0.1667, 0.1805], ["Si", 1.0, 0.5, 0.2223], ["Si", 0.1667, 0.8333, 0.2223], ["Si", 0.0, 0.0, 0.2223], ["Si", 0.1667, 0.3333, 0.2223], ["Si", 0.3333, 0.6667, 0.2223], ["Si", 0.3333, 0.1667, 0.2223], ["Si", 0.5, 0.5, 0.2223], ["Si", 0.6667, 0.8333, 0.2223], ["Si", 0.5, 1.0, 0.2223], ["Si", 0.6667, 0.3333, 0.2223], ["Si", 0.8333, 0.6667, 0.2223], ["Si", 0.8333, 0.1667, 0.2223], ["C", 0.1667, 0.6667, 0.2363], ["C", 0.3333, 0.0, 0.2363], ["C", 0.1667, 0.1667, 0.2363], ["C", 0.3333, 0.5, 0.2363], ["C", 0.5, 0.8333, 0.2363], ["C", 0.5, 0.3333, 0.2363], ["C", 0.6667, 0.6667, 0.2363], ["C", 0.8333, 0.0, 0.2363], ["C", 0.6667, 0.1667, 0.2363], ["C", 0.8333, 0.5, 0.2363], ["C", 0.0, 0.8333, 0.2363], ["C", 0.0, 0.3333, 0.2363], ["H", 0.1667, 0.6667, 0.2599], ["H", 0.3333, 0.0, 0.2599], ["H", 0.1667, 0.1667, 0.2599], ["H", 0.3333, 0.5, 0.2599], ["H", 0.5, 0.8333, 0.2599], ["H", 0.5, 0.3333, 0.2599], ["H", 0.6667, 0.6667, 0.2599], ["H", 0.8333, 0.0, 0.2599], ["H", 0.6667, 0.1667, 0.2599], ["H", 0.8333, 0.5, 0.2599], ["H", 0.0, 0.8333, 0.2599], ["H", 0.0, 0.3333, 0.2599], ["O", 0.1794, 0.8364, 0.6412], ["Y", 0.3413, 0.5145, 0.6799], ["O", 0.036, 0.8587, 0.9135], ["O", 0.0459, 0.9532, 0.8005], ["O", 0.8392, 0.1883, 0.9648], ["O", 0.9191, 0.3636, 0.8553], ["Ga", 0.9559, 0.2659, 0.7652], ["O", 0.7988, 0.8564, 0.9016], ["O", 0.631, 0.6925, 0.7662], ["O", 0.9987, 0.9996, 0.9614], ["Ga", 0.734, 0.1999, 0.856], ["O", 0.3249, 0.1501, 0.8468], ["Ga", 0.0006, 0.5761, 0.8474], ["O", 0.9983, 0.4531, 0.7614], ["O", 0.5446, 0.8886, 0.7491], ["Ga", 0.1315, 0.8353, 0.6792], ["Ga", 0.4318, 0.8644, 0.6688], ["O", 0.6672, 0.8182, 0.6411], ["Ga", 0.4056, 0.8151, 0.9376], ["Ga", 0.5756, 0.3335, 0.7626], ["Ga", 0.6483, 0.8634, 0.8776], ["O", 0.8004, 0.1194, 0.7456], ["O", 0.3057, 0.435, 0.7982], ["O", 0.509, 0.0117, 0.6406], ["O", 0.0553, 0.0055, 0.8592], ["O", 0.9776, 0.4886, 0.6422], ["O", 0.1581, 0.3282, 0.6426], ["O", 0.9857, 0.2422, 0.8053], ["O", 0.7529, 0.4972, 0.7546], ["Ga", 0.1447, 0.9197, 0.7706], ["O", 0.2563, 0.7495, 0.9102], ["O", 0.1762, 0.8488, 0.9621], ["O", 0.6503, 0.3165, 0.641], ["O", 0.3294, 0.3053, 0.6877], ["Y", 0.5145, 0.9861, 0.7966], ["O", 0.294, 0.9603, 0.798], ["Ga", 0.9647, 0.0217, 0.9218], ["Ga", 0.1517, 0.3894, 0.8222], ["Ga", 0.4568, 0.6938, 0.763], ["O", 0.6787, 0.4965, 0.6848], ["O", 0.3419, 0.1713, 0.9622], ["O", 0.8217, 0.321, 0.687], ["Ga", 0.0141, 0.3389, 0.9461], ["O", 0.5011, 0.1887, 0.694], ["Ga", 0.6659, 0.6636, 0.6597], ["O", 0.8229, 0.6549, 0.6412], ["O", 0.5261, 0.7004, 0.8542], ["O", 0.5633, 0.8983, 0.911], ["Ga", 0.019, 0.3244, 0.8843], ["Ga", 0.5045, 0.34, 0.9473], ["O", 0.6116, 0.1812, 0.8266], ["Ga", 0.9214, 0.5609, 0.7771], ["Y", 0.7403, 0.654, 0.7243], ["Ga", 0.306, 0.8891, 0.8813], ["O", 0.9967, 0.4924, 0.9654], ["O", 0.8932, 0.5949, 0.8835], ["Ga", 0.9456, 0.8102, 0.8751], ["O", 0.2836, 0.8076, 0.696], ["Ga", 0.3409, 0.1674, 0.7143], ["O", 0.5558, 0.1518, 0.7577], ["O", 0.1632, 0.0156, 0.6904], ["Ga", 0.9833, 0.3048, 0.6715], ["Y", 0.6377, 0.6133, 0.8204], ["O", 0.1975, 0.0616, 0.7431], ["Ga", 0.8496, 0.5049, 0.6693], ["Ga", 0.6692, 0.1671, 0.665], ["Ga", 0.37, 0.7095, 0.8374], ["Y", 0.6849, 0.6842, 0.9372], ["Ga", 0.0381, 0.0737, 0.7228], ["O", 0.5963, 0.4584, 0.9158], ["O", 0.5419, 0.3841, 0.7989], ["O", 0.4963, 0.9851, 0.9629], ["Y", 0.1292, 0.6093, 0.7241], ["O", 0.8401, 0.6583, 0.9626], ["O", 0.5018, 0.4952, 0.6417], ["O", 0.5058, 0.4974, 0.965], ["O", 0.0579, 0.7312, 0.7579], ["Y", 0.6695, 0.124, 0.9306], ["O", 0.8752, 0.9013, 0.7355], ["Ga", 0.1788, 0.9641, 0.8293], ["O", 0.359, 0.6881, 0.6448], ["O", 0.5765, 0.6668, 0.6951], ["O", 0.1016, 0.2434, 0.7482], ["O", 0.4054, 0.7439, 0.7978], ["O", 0.1599, 0.332, 0.9643], ["O", 0.9745, 0.6658, 0.6952], ["O", 0.8297, 0.1754, 0.642], ["O", 0.1261, 0.4655, 0.6919], ["O", 0.6474, 0.306, 0.9627], ["O", 0.124, 0.8025, 0.8563], ["O", 0.3371, 0.1869, 0.6404], ["Y", 0.0358, 0.6529, 0.9298], ["O", 0.8113, 0.7786, 0.845], ["Ga", 0.2893, 0.3782, 0.7589], ["O", 0.3374, 0.6674, 0.9635], ["Ga", 0.6182, 0.0725, 0.7285], ["O", 0.3639, 0.0401, 0.9076], ["O", 0.6002, 0.4405, 0.8541], ["O", 0.4188, 0.8918, 0.8506], ["O", 0.0159, 0.005, 0.64], ["O", 0.7193, 0.9487, 0.7977], ["Ga", 0.2074, 0.1732, 0.8742], ["Ga", 0.5036, 0.3272, 0.6664], ["Ga", 0.5068, 0.2746, 0.8316], ["O", 0.664, 0.8319, 0.9644], ["O", 0.0195, 0.1613, 0.6891], ["O", 0.7585, 0.042, 0.8592], ["O", 0.6849, 0.2569, 0.8916], ["O", 0.9212, 0.172, 0.9128], ["O", 0.1745, 0.5644, 0.839], ["Ga", 0.7003, 0.4371, 0.8861], ["O", 0.3191, 0.5543, 0.7393], ["O", 0.6024, 0.0034, 0.6908], ["Y", 0.9033, 0.0148, 0.8247], ["O", 0.1533, 0.3066, 0.8608], ["Ga", 0.217, 0.0099, 0.9339], ["Ga", 0.7389, 0.9185, 0.7585], ["Ga", 0.1574, 0.1516, 0.6623], ["O", 0.1694, 0.1453, 0.9136], ["O", 0.892, 0.5731, 0.816], ["O", 0.4254, 0.3364, 0.7423], ["O", 0.0498, 0.4541, 0.9129]]}, "definitions": "The barrier for holes is the channel's valence edge less the insulator's, and that for electrons is the insulator's conduction edge less the channel's. By our own rule, the glass's valence edge passes over one filled level for every 20 anions, which in oxides usually puts it 0.2 to 0.7 eV under the highest, and with nitrogen can put it further. Its conduction edge passes over up to as many empty levels that are spread over fewer than ten atoms.", "run_times": ["r²SCAN and HSE06 on the channel's crystal (8 atoms): 8 s on 16 vCPUs (Intel Xeon).", "melt, quench and vibrations of the glass with PET-MAD, 6 runs (115 atoms): 2,628 to 3,649 s each on 4 vCPUs (AMD EPYC).", "r²SCAN relaxation of the glass in the DFT code, 6 runs (115 atoms): 201 to 495 s each on 16 vCPUs (AMD EPYC).", "levels of the glass in the DFT code, once with HSE06 and twice with dielectric-dependent PBE0, 6 runs (115 atoms): 337 to 720 s each on 16 vCPUs (AMD EPYC, Intel Xeon).", "melt and quench of the insulator on the channel with PET-MAD, 10 runs (290 atoms): 922 to 2,037 s each on 16 vCPUs (AMD EPYC, Intel Xeon).", "r²SCAN relaxation of the stack in the DFT code, 10 runs (386 atoms): 173 to 498 s each on 16 vCPUs (AMD EPYC, Intel Xeon)."]}